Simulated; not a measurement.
{"step": "Ni(CH2CHCH2)(Cp)* → Ni(cyclo[CCHCHCHCH])(CH2CHCH2)* + H*", "covered_by": "Ni*, 9 in the cell, or 7.8 a nm²", "abbreviations": {"Cp": "cyclopentadienyl, C5H5"}, "face": "NiSi(111)", "about": "Part of a network of reactions for the thermal atomic layer deposition of NiSi on itself. The slab was cut from the crystal at rev-vdW-DF2's lattice (a = 5.156, b = 3.364, c = 5.600 Å), and is 8.2 Å thick, with its lowest 57% of atoms held and Ni and Si outermost. In rev-vdW-DF2 it had the lowest surface energy, by only 1 to 3%, of 39 endings of 9 low-index faces that aren't polar, each in its smallest cell, at chemical potentials midway between those of the film's equilibria with its two neighbouring solids. In rev-vdW-DF2's tests of this slab with Cl, CO and an adatom, a finer k-mesh than the energies' moved an energy of adsorption by up to 0.01 eV (0.8%), a wider cell (where the site was the same) by 0.009 eV (0.7%), and more held layers by 0.03 eV (2.3%), where the percentages are of those energies' mean size.", "method": "Plane-wave PAW DFT in our DFT code. rev-vdW-DF2 made the structures and vibrations, from starts that learned potentials proposed, and r²SCAN+rVV10, optB88-vdW and RPBE are single points on those structures. optB88-vdW is close kin to rev-vdW-DF2, so their agreement shows little. RPBE has no dispersion, so it binds large fragments too weakly, to the slab and to each other. A star marks what is adsorbed. Energies are electronic, with no zero-point energy unless they say so. PET-MAD ran with D3 dispersion. The slab is Ni42Si48, with its lowest 51 atoms held, in a cell of 1.16 nm² by 27.5 Å, with a dipole correction. Its k-mesh is 2×2 shifted for structures and 3×3 shifted for energies, which are extrapolated from a Gaussian smearing of 0.2 eV. Each energy had a search for lower electronic states. rev-vdW-DF2's also tested for a magnet, and the other methods have spin only where it found one. But r²SCAN+rVV10, which favours magnets, was tried with spin on this layer in any case. In a bond or a structure the slab's atoms are marked (s) and the layer's (l), and z is from the slab's highest atom under the layer alone. Atoms count as bonded within 1.22 times the sum of their covalent radii plus 0.1 Å, and hollows of different stacking aren't told apart. Wavenumbers are with the slab held still, so by the reduced mass the stretch of a bond to one of its atoms is too low, by up to about half where that atom is much the lighter. The layer is held still too, so the stretch of a heavy atom's bond to one of its light atoms can be several times too low. The layer serves as the surface. Its atoms stay near their places in the lowest arrangement found in which all touch the slab, and none of the slab's moves by over about 1.8 Å. Each energy is taken against that layer alone. Whatever the equation names is added to the whole layer. Whether such a layer would form, or last at a process's temperature, isn't tested here. Each reactant and product is at its lowest found, in a cell of its own with the whole layer.", "the_layer_alone_in_rev-vdW-DF2": {"copies_by_their_bonds": {"Ni to 1 Ni and 3 Si": 6, "Ni to 2 Ni and 3 Si": 3}, "contacts_of_bonding_length_between_copies": {"Ni–Ni": 9}}, "search": "The learned potential PET-MAD began 18 scans and 40 guesses with the bonds half made, and refined the lowest. Another search began from a low pose of Ni(CH2CHCH2)(Cp)* that DFT had relaxed. DFT tried only the lowest few paths, and a lower one may exist. Moves between sites are taken to be faster than the step.", "known_errors": ["Against 15 barriers of small molecules on Ru, Rh, Ir and NiAl, derived from measurements (three are those of functionals that match molecular beams, one of them RPBE), the mean absolute error was 0.41 eV (46% of the mean size) in rev-vdW-DF2, 0.50 (55%) in r²SCAN+rVV10, 0.35 (39%) in optB88-vdW and 0.16 (18%) in RPBE. On average rev-vdW-DF2 put the 7 from the gas 0.56 eV (77%) too low, the 5 splittings on the surface 0.29 eV (31%) too low and the 3 recombinations 0.28 eV (22%) too high. In rev-vdW-DF2, 29 differences between them of over 0.2 eV (0.87 on average) were 58% off, and 86% had the right sign. So rev-vdW-DF2 missed our pass mark (0.2 eV and 25%, with differences under 50% off and 85% right in sign). RPBE met it. Trends between faces are barely tested. No measured case had a halogen, a precursor or a large ligand, or was on Mo or a silicide.", "In all 26 whole reactions that were checked against tabulated enthalpies (of metal halides, carbonyls and RuO₄), all four methods put the way from the gaseous precursor to the film too far uphill, by a mean 1.6 to 1.9 eV a molecule (47% to 57% of the mean size). Their spread doesn't show this error, and how it's shared among the steps is unknown.", "That check is of clean faces. Among spectators only two values were checked, water's binding among O on Ru and CO's barrier to burning among O on Rh (with 0.44 of a layer, against the measured 0.5), and the mean absolute error was 0.18 eV (20% of the mean size) in rev-vdW-DF2, 0.33 (37%) in r²SCAN+rVV10, 0.18 (21%) in optB88-vdW and 0.27 (30%) in RPBE. These are too few for a pass.", "A lower arrangement may exist. A fragment that is no step's reactant has seldom had such a start.", "Of 161 random states and tops on covered faces, a search twice as long from another seed found one lower by over 0.1 eV for 29 (18%), by 1.12 eV at most, and only a higher one for 25. It found one for 1 of the 2 that had none.", "In 14 random cases with no spin in the narrower cells, VASP's r²SCAN+rVV10 gave the saddles' heights over their two ends within 0.008 eV of this program's on average (1.0% of their mean size), and 0.04 eV at worst."], "outcome": "The top is a saddle that was converged on DFT's forces, with a negative curvature along its mode. DFT relaxations from its two sides gave the structures before and after it. Those could stop at 0.05 eV/Å, so either may be a shelf and no true minimum.", "top_above_the_reactants_eV": {"covered": {"rev-vdW-DF2": 0.75, "r²SCAN+rVV10": 0.75, "optB88-vdW": 0.8, "RPBE": 0.81, "range": "0.06 eV, 8% of their mean size (0.05 eV without RPBE)"}, "clean": {"r²SCAN+rVV10": 1.18, "optB88-vdW": 1.17, "RPBE": 1.25}}, "top_above_the_free_molecule_eV": {"covered": {"rev-vdW-DF2": -2.93, "r²SCAN+rVV10": -3.53, "optB88-vdW": -2.74, "RPBE": -0.72, "range": "2.81 eV, 113% of their mean size (0.79 eV without RPBE)", "signs": "agree"}, "clean": {"r²SCAN+rVV10": -0.97, "optB88-vdW": -0.87, "RPBE": 0.68}}, "rise_of_the_top_from_the_clean_face_eV": {"r²SCAN+rVV10": -2.56, "optB88-vdW": -1.87, "RPBE": -1.4, "signs": "agree"}, "rates": {"about": "By transition-state theory, at kT/h over the highest in free energy of the top and the two sides, with no tunnelling, diffusion or count of equivalent paths. Where two fragments meet, a constant is per site, and is to be multiplied by both coverages. The adsorbate's atoms vibrate harmonically on a rigid slab, with imaginary modes and those under 50 cm⁻¹ raised to that, which understates the entropy of what is loosely bound. They leave out the layer's own vibrations and the entropy of its arrangements. The products apart have no energy here, so no rise to them is counted.", "°C": [200, 300, 400], "forward": {"rev-vdW-DF2_zero_point_change_to_the_top_eV": -0.13, "rev-vdW-DF2_prefactor_over_the_top_at_300_°C_per_s": "3.7e+12", "log10_rate_constant_per_s": {"rev-vdW-DF2": [5.9, 7.1, 8.0], "r²SCAN+rVV10": [5.9, 7.1, 8.0], "optB88-vdW": [5.3, 6.6, 7.6], "RPBE": [5.3, 6.6, 7.5], "range": [0.6, 0.5, 0.5], "range_without_RPBE": [0.6, 0.5, 0.4]}}, "from_the_gas": {"about": "Of an ideal gas that is trapped at every collision, and then either leaves or takes this step, on 15 sites a nm².", "collisions_per_site_and_s_at_10_Pa": [6300.0, 5700.0, 5300.0], "log10_chance_per_collision": {"rev-vdW-DF2": [0.0, 0.0, 0.0], "r²SCAN+rVV10": [0.0, 0.0, 0.0], "optB88-vdW": [0.0, 0.0, 0.0], "RPBE": [0.0, 0.0, 0.0], "range": [0.0, 0.0, 0.0], "range_without_RPBE": [0.0, 0.0, 0.0]}}}, "in_rev-vdW-DF2": {"apart": {"Ni(CH2CHCH2)(Cp)*": "Ni to 3 Ni and 2 Si; C to 1 Ni (×5); C to 2 Ni", "H*": "H to 2 Ni"}, "along_the_path": {"before": {"eV_against_the_top_on_the_structures_mesh": -0.75, "parting_C18–H19_Å": 1.12, "bonded": "Ni to 3 Ni and 2 Si; C to 1 Ni (×5); C to 2 Ni"}, "top": {"eV_against_the_top_on_the_structures_mesh": 0.0, "parting_C18–H19_Å": 1.75, "bonded": "Ni to 3 Ni and 2 Si; C to 1 Ni (×4); C to 2 Ni (×2); H to 1 Ni"}, "after": {"eV_against_the_top_on_the_structures_mesh": -0.38, "parting_C18–H19_Å": 2.61, "bonded": "Ni to 3 Ni and 2 Si; C to 1 Ni (×3); C to 2 Ni (×3); H to 2 Ni"}}, "at_the_top": {"bonds_to_the_slab_Å": {"Ni1–Si(s)": [2.18, 2.47], "Ni1–Ni(l)": [2.42, 2.68], "Ni1–Ni(s)": [2.69], "C2–Ni(l)": [2.15], "C5–Ni(l)": [2.09], "C7–Ni(l)": [2.14, 2.16], "C10–Ni(l)": [2.08], "C12–Ni(l)": [2.09], "C18–Ni(l)": [1.95, 2.06], "H19–Ni(l)": [1.51]}, "own_bonds_Å": {"Ni1–C2": 2.27, "C2–C5": 1.44, "C5–C7": 1.44, "C10–C12": 1.45, "Ni1–C14": 2.13, "C12–C14": 1.45, "Ni1–C16": 2.17, "C14–C16": 1.43, "C10–C18": 1.46, "C16–C18": 1.49}, "bader_charge_e": -0.92, "bader_charges_e": {"Ni1": 0.08, "C2": -0.24, "C5": -0.1, "C7": -0.21, "C10": -0.13, "C12": -0.13, "C14": -0.13, "C16": -0.12, "C18": -0.25}, "work_function_eV": {"the_layer_alone": 4.85, "with_it": 4.13}, "wavenumbers_cm-1": "812i 76 115 122 136 163 173 175 215 225 287 296 305 324 358 424 449 503 563 598 622 692 700 717 754 771 805 826 846 865 917 938 957 982 995 1012 1043 1108 1171 1184 1224 1270 1324 1338 1340 1388 1420 1805 2826 2848 3025 3039 3049 3078 3089 3094 3104", "structure_Å": "Ni1 0.00 0.00 1.40; C2 1.81 -0.15 2.75; H3 1.25 0.44 3.49; H4 2.88 0.18 2.73; C5 1.63 -1.58 2.73; H6 0.68 -1.99 3.09; C7 2.69 -2.52 2.49; H8 2.54 -3.51 2.96; H9 3.71 -2.13 2.62; C10 -3.37 1.06 2.42; H11 -4.44 1.22 2.54; C12 -2.68 -0.09 2.97; H13 -3.15 -0.83 3.62; C14 -1.28 0.27 3.09; H15 -0.64 -0.21 3.82; C16 -1.08 1.55 2.48; H17 -0.24 2.21 2.65; C18 -2.40 2.06 2.01; H19 -2.27 3.78 2.29; Si(s) 1.05 -0.31 -0.82; Ni(s) -0.73 -1.88 -0.38; Si(s) -1.33 0.47 -0.27; Ni(l) 1.85 -1.79 0.67; Ni(l) 2.23 0.76 0.85; Ni(l) 2.60 -4.07 1.00; Ni(l) -3.37 1.30 0.36; Ni(l) -2.65 -0.93 1.06; Ni(l) -2.81 3.61 0.88"}}, "notes": ["Ni(CH2CHCH2)(Cp)* is bound differently on the clean face (Ni to 1 Si; C to 1 Si), so the two faces' values are of unlike states.", "The two faces' tops are bound in unlike ways, so their difference includes a change of path."], "doubts": ["Some of these results are doubtful; see the notes after them."], "notes_on_the_results": {"doubts": ["In rev-vdW-DF2 2 of 7 starts of Ni(CH2CHCH2)(Cp)* didn't stay as they were. The lowest of those became Ni(Cp)* + CH2CHCH2*, 0.56 eV below the given state, which may be short-lived."]}, "run_times": ["a search for a fragment's layers with the learned potential PET-MAD (117 atoms): 2,787 s on 16 vCPUs (AMD EPYC).", "anneals by molecular dynamics, and relaxations with a learned potential, and not DFT (99 atoms): 106 s on one shared H100.", "relaxations with a learned potential, and not DFT (99 atoms): 1 s on one shared H100.", "rev-vdW-DF2 relaxation of a slab in our DFT code, 5 runs (99 atoms): 68 to 168 s each on 16 vCPUs (AMD EPYC).", "rev-vdW-DF2 single point on a slab in our DFT code, with a search for lower electronic states, 4 runs (99 to 118 atoms): 62 to 419 s each on 16 vCPUs (AMD EPYC, Intel Xeon).", "a search for a fragment's poses with the learned potential PET-MAD (118 atoms): 1,524 s on 16 vCPUs (Intel Xeon).", "a search for a step's saddles with the learned potential PET-MAD, 2 runs (118 atoms): 2,431 to 2,467 s each on 16 vCPUs (AMD EPYC, Intel Xeon).", "rev-vdW-DF2 search for a saddle and its ends in our DFT code, with the learned potential PET-MAD choosing the steps, 2 runs (118 atoms): 1,027 to 3,555 s each on 16 vCPUs (Intel Xeon).", "r²SCAN+rVV10 single point on a slab in our DFT code, with a search for lower electronic states, 3 runs (99 to 118 atoms): 191 to 416 s each on 16 vCPUs (AMD EPYC, Intel Xeon).", "optB88-vdW single point on a slab in our DFT code, with a search for lower electronic states, 2 runs (99 to 118 atoms): 49 to 57 s each on 16 vCPUs (AMD EPYC).", "RPBE single point on a slab in our DFT code, with a search for lower electronic states, 2 runs (99 to 118 atoms): 40 to 46 s each on 16 vCPUs (AMD EPYC).", "r²SCAN+rVV10 single point on a slab in our DFT code, with a search for lower electronic states (118 atoms): 753 s on 32 vCPUs (Intel Xeon).", "rev-vdW-DF2 force constants of an adsorbate by finite differences in our DFT code, 4 runs (118 atoms): 587 to 1,244 s each on 16 vCPUs (AMD EPYC, Intel Xeon)."]}